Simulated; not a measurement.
{"formula": "Mo4Fe3", "space_group": "P6/mmm", "property": "altermagnetism and spin splitting", "method": {"name": "r²SCAN", "program": "dft", "known_error": "Its classing of a given order agreed with a second analysis for all 137 antiferromagnets in our tests, so it is as sure as the calculated order and structure."}, "notes": ["The remaining notes are on the crystal's structure and ground state.", "r²SCAN puts the magnetic metals Cr, Fe and Co too low in energy beside many of their compounds, so one that has been made can seem unstable, most of all where that element is among its competing phases.", "r²SCAN can give a metal moments that are too large, or that the real one lacks, and can choose the wrong order."], "structure": {"cell": {"a": 4.788, "c": 4.855}, "sites": [["Mo", "2c", "1/3", "2/3", 0], ["Mo", "2e", 0, 0, 0.2415], ["Fe", "3g", 0.5, 0, 0.5]], "relaxed_in": "r²SCAN", "starting_structure": "a calculated one from the Alexandria database"}, "values": {"is_altermagnet": false, "largest_spin_moment_within_a_sphere_μB": 2.38}, "ground_state": {"method": "r²SCAN", "program": "dft", "energy_above_hull_meV_per_atom": 137, "magnetic_order": "antiferromagnetic"}, "notes_on_the_results": {"notes": ["In the calculated order, spins are parallel out to 4.79 Å, and opposed in all of the Fe–Fe pairs at 4.86 Å and in all at 5.41 Å. The real crystal's pattern can be another.", "It isn't an altermagnet, since a translation takes one spin's atoms to the other's, which makes the two spins' bands the same at every k-point. None of the orders that were searched is one."]}}